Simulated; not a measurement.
{"formula": "RaEu2F8", "space_group": "C2/m", "property": "refractive index and optical absorption", "method": {"name": "r²SCAN by independent particles, moved to HSE06's gap, without excitons, local fields, phonons or spin–orbit coupling", "program": "dft", "known_error": "We have no test on magnets, and in our tests on 54 other crystals with direct gaps over 1.2 eV, it missed the refractive index measured below the gap by 3% on average."}, "notes": ["Spin–orbit coupling, which is left out, splits a partly filled f shell, and may change the gap and this spectrum markedly.", "The onsets share the error of HSE06's gap. We have no test on trivalent europium, whose empty 4f level may set the gap, and in our tests on three chalcogenides of divalent europium, whose gaps start from 4f levels, HSE06 was 1 to 1.5 eV narrower than the measured gap.", "The remaining notes are on the crystal's structure and ground state.", "Nearly all the compounds of Ra from which the hull is built are copies of like elements' compounds, so a missing competing phase is likelier than usual.", "r²SCAN puts Eu's filled 4f levels too high, which narrows the gap of a compound of divalent Eu or closes it, and its volume can be 5% too small. It also binds trivalent Eu too weakly, by about 0.6 eV for each Eu atom beyond its usual error, in our test against measurement.", "Beside the open 4f shell of trivalent Ce, Eu or Yb, the gap in r²SCAN usually opens at the 4f levels, and was 4 to 8 times too narrow in our tests on five oxides.", "r²SCAN can choose the wrong magnetic order, or give one to a crystal that really has none."], "caution": "Some of these results are doubtful; see the notes after them.", "structure": {"cell": {"a": 7.136, "b": 10.8, "c": 4.38, "beta": 99.27}, "sites": [["Ra", "2a", 0, 0, 0], ["Eu", "4h", 0, 0.3247, 0.5], ["F", "4g", 0, 0.261, 0], ["F", "4i", 0.3901, 0, 0.2265], ["F", "8j", 0.1864, 0.141, 0.5636]], "relaxed_in": "r²SCAN", "starting_structure": "a guess, made by putting other elements into another crystal's structure, with its cell estimated from like compounds, by learned potentials and a fit to DFT's volumes"}, "values": {"refractive_index_at_long_wavelengths": 1.53, "electronic_permittivity": 2.33, "refractive_index_at_589_nm": 1.53, "refractive_index_at_589_nm_by_polarisation": {"at 33° from c": 1.52, "at 24° from a": 1.54, "along b": 1.54}, "birefringence_at_long_wavelengths": 0.018, "birefringence_at_589_nm": 0.018, "abbe_number": 110, "onset_of_direct_absorption_at_1_per_μm_eV": 5.25, "onset_above_band_gap_eV": 0.01, "onset_of_direct_absorption_at_10_per_μm_eV": 6.64, "direct_absorption_at_589_nm_per_μm": 0, "efficiency_of_an_ideal_solar_cell_0.5_μm_thick_by_direct_absorption_percent": 0.0}, "ground_state": {"method": "r²SCAN", "program": "dft", "energy_above_hull_meV_per_atom": 0, "magnetic_order": "antiferromagnetic", "kind_of_order_is_decided_in_this_method": false}, "notes_on_the_results": {"notes": ["Every transition is moved up by 4.23 eV, which makes the least direct gap 5.25 eV, as in HSE06. That is also its band gap, to within 0.02 eV.", "The transition across r²SCAN's least direct gap, at Γ, is forbidden or nearly so: its Kane energy 2|p|²/m is under 0.01 eV. No transition at that point up to 3.0 eV higher has a mean Kane energy of 1 eV.", "The polarisations' onsets lie close together: their spread, from where one reaches 1 per μm to where all do, is 0.01 eV.", "Up to 12 eV, the mean ε₂, smoothed by 0.1 eV, has a peak of 0.43 at 6.9 eV.", "The shift exceeds the gap that it corrects, so the strength of the absorption near the edge is uncertain. Where that absorption is strong, the index is uncertain too, even at long wavelengths. In a magnet one shift for all transitions is crude, and those within an ion's own shell, which colour many such crystals, are missing. r²SCAN misplaces the f levels of Eu, so the transitions from or to them are unreliable.", "The remaining notes are on the crystal's structure and ground state.", "Its Eu has a moment of about 6 μB, which marks it as trivalent, or nearly so. The real trivalent ion has no moment in its ground state, since its orbital moment, which is left out here, cancels its spin. r²SCAN also puts its one empty majority-spin 4f level at or just above the Fermi level, which closes any real gap or makes it far too narrow.", "The magnetic order is undecided, since the lowest states are too close to rank with confidence.", "The gap depends on the order: in r²SCAN and on the same k-points, another state, with a net moment of 12.0 μB per formula unit, has a gap that is 0.07 eV narrower."]}, "run_times": {"this_property": ["HSE06 single point with band energies (11 atoms, 45 k-points, bands at 7 k-points, spin-polarised): 66 s on 16 vCPUs (Intel Xeon).", "r²SCAN single point with independent-particle optics, 2 runs (11 atoms, 288 k-points, spin-polarised): 1.9 min (1 k-point for the optics, 44 empty bands) and 7.7 min (65 empty bands, k·p interpolation between the k-points) on 16 vCPUs (Intel Xeon).", "Together these used 2.9 vCPU-hours."]}}